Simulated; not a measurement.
{"material": "amorphous SiO₂/largely crystalline HfO₂ with an oxide layer of 75% Zr and 25% Al", "family": "dipole layers between amorphous silica and largely crystalline hafnia", "design": {"dopant": "Zr", "codopant": "Al", "share": 25}, "added_cations_1e14_per_cm2": {"Al": 1.81, "Zr": 5.44}, "method": "Learned potentials made this structure. NEP89 quenched the two films, and PET-MAD relaxed them, and then, with every mass set to 25 u, melted the middle of the stack at 5000 K, held it at 3200 K for 4.5 ps, cooled it to 1400 K in 9 ps and then to 100 K, and relaxed it. r²SCAN at 500 eV (PAW, Γ point, dipole correction) then relaxed it for up to 12 steps, towards 0.12 eV/Å. Atoms tagged 0 stayed where the potentials put them, and those tagged 2 moved as one body. The undoped stacks' and crystalline oxides' values were calculated beforehand in the DFT code, with the same PAW files. A threshold shift is the vacuum step of a blank, which is the same stack with a layer of HfO₂, less this stack's.", "check_against_measurements": "This method missed its check: for six elements, differences between mean shifts were 0.32 V off, where 0.25 was allowed and predicting no change gives 0.44. That supports a large change's direction, and not its size. The other quantities are unchecked. Measured with Al alone, in other stacks: +40 mV for each 10¹⁴/cm² (Suarez-Segovia et al., IEEE Electron Device Letters), and +0.12 V for 0.56 nm of its oxide (Zheng et al., IEEE Transactions on Electron Devices, 2022). No measured shift was compared for Zr.", "limits": "There is no silicon channel, gate metal or fixed charge, and the layer was put at the interface by hand. The potentials have no explicit long-range electrostatics. PET-MAD's energies favour large dipoles more than r²SCAN's do, so it probably exaggerates differences between layers. The slab's free faces can set its gap. The melt's height is fixed by an assumed volume for each oxide, which the added thickness mostly repeats.", "note": "This is one small glass. Its step scatters from glass to glass by 0.6 to 1.2 V, depending on the layer, so only the mean of many is a prediction. A state's shares are as the DFT code divides it among the atoms, and another division would give other shares.", "zero_of_the_shifts": "The blank only adds HfO₂ to HfO₂, which should shift nothing, yet its vacuum step lies 0.26 ± 0.05 V from that of the stack with no layer, for an unknown cause. So the zero of these shifts is unsure by about that much, and those from the blank were mostly more negative than the measured ones. This layer's mean shift is negative from the blank and positive from the stack with no layer, so the calculation doesn't show which way it moves a threshold.", "threshold_shift_of_all_cells_V": {"mean": -0.049, "standard_error": 0.066, "cells": 128, "mean_from_the_stack_with_no_layer": 0.216}, "r2SCAN": {"vacuum_step_hafnia_less_silica_eV": -1.858, "slab_gap_eV": 4.215, "highest_filled_state_shares": {"Si": 0.0, "O": 0.94, "Hf": 0.06, "Al": 0.0, "Zr": 0.0}, "lowest_empty_state_shares": {"Si": 0.0, "O": 0.4, "Hf": 0.59, "Al": 0.0, "Zr": 0.0}, "threshold_shift_V": -0.059, "largest_force_left_eV_per_angstrom": 0.072, "dopants": {"Al": {"effective_coordination_number": 4.89, "oxygen_bond_angstrom": 1.869, "share_of_its_oxygens_on_Si": 0.11, "share_of_its_oxygens_on_Hf": 0.78}, "Zr": {"effective_coordination_number": 5.25, "oxygen_bond_angstrom": 2.061, "share_of_its_oxygens_on_Si": 0.46, "share_of_its_oxygens_on_Hf": 0.42}}, "Si_O_Si_bridges": 42, "oxygens_on_one_Si": 12, "O_O_bonds": 0}, "structure_from_the_learned_potentials": {"cell_angstrom": [10.5, 10.5, 29.0], "elements": "Si Si O O Si O Si O O O O O Si O O O Si O O O O Si O O Si O O O O O Si O O O O O O Si O O Si O O O Si O O O O O O Si O Si O O O Si O Si Si O Si Si Si Si Si O Si O Si O O O O Hf O Hf O O Hf O O Hf Hf Hf O Hf Hf O Hf O O O O O O O O Hf Hf O O O Hf Hf O Hf O O O O O Hf O O Hf Hf O O O Hf O O O O O Hf O O O Hf Hf O O O O Hf Hf Hf O O O O O O O Al O Zr Zr O O Zr O Zr O O O O O O O Zr O Al Zr", "tags": "11101100101010010100111100111001100011101110011100100000011110100000011022212222111112112111122221212221221222112112221111211121112221221121212111111111111111111111111", "positions_angstrom": [[9.039, 0.186, 13.77], [9.158, 8.006, 11.259], [9.915, 7.207, 10.056], [8.092, 8.083, 7.827], [0.166, 2.732, 9.165], [7.499, 0.187, 16.589], [3.524, 4.917, 7.852], [3.116, 3.634, 6.908], [1.406, 9.987, 10.366], [4.098, 6.416, 5.36], [3.634, 7.862, 15.671], [0.769, 2.7, 5.931], [10.462, 0.105, 10.93], [2.774, 8.664, 6.33], [2.64, 6.227, 7.493], [7.497, 2.308, 9.891], [5.498, 5.743, 5.993], [0.342, 4.08, 10.012], [1.29, 6.825, 5.405], [4.812, 10.078, 5.924], [4.061, 9.103, 10.592], [4.287, 7.501, 10.764], [2.815, 6.956, 10.407], [3.284, 1.076, 10.804], [6.309, 0.128, 6.119], [5.06, 5.32, 7.499], [4.79, 9.63, 14.286], [4.679, 7.165, 12.307], [3.333, 4.448, 9.36], [6.863, 2.955, 7.562], [2.055, 2.389, 6.887], [5.252, 1.459, 9.454], [9.805, 7.862, 12.726], [10.346, 6.828, 7.746], [1.585, 2.335, 8.446], [8.13, 5.674, 8.84], [10.151, 0.35, 12.57], [6.998, 3.242, 11.147], [8.01, 3.012, 12.394], [6.619, 6.899, 5.936], [9.026, 3.215, 13.623], [10.225, 1.485, 10.123], [7.496, 10.19, 13.491], [3.594, 10.123, 8.36], [2.75, 7.057, 6.099], [6.941, 4.83, 10.941], [5.503, 6.817, 9.843], [5.455, 0.505, 12.164], [6.418, 1.572, 5.359], [9.166, 7.465, 5.505], [6.054, 1.493, 14.715], [3.431, 10.082, 6.753], [10.021, 4.987, 5.994], [7.791, 7.989, 6.219], [2.642, 0.963, 6.389], [6.151, 4.342, 5.385], [6.517, 0.387, 7.704], [3.3, 9.403, 15.085], [9.253, 9.539, 10.679], [3.019, 10.182, 9.953], [4.834, 1.495, 11.029], [9.66, 3.036, 7.915], [6.996, 6.176, 10.096], [9.029, 7.041, 8.666], [10.364, 6.546, 6.135], [6.956, 3.012, 5.929], [6.589, 1.735, 8.589], [8.534, 3.008, 5.532], [9.867, 3.431, 6.34], [7.658, 7.38, 11.026], [5.926, 0.244, 13.689], [7.341, 9.453, 5.666], [6.04, 7.404, 23.634], [8.432, 9.153, 21.627], [3.232, 0.403, 23.582], [8.179, 5.591, 19.502], [5.711, 2.154, 21.823], [9.849, 0.4, 22.113], [6.039, 0.404, 23.635], [3.183, 9.155, 21.625], [2.567, 2.056, 16.325], [8.796, 7.437, 15.741], [3.525, 5.312, 14.845], [2.798, 2.096, 19.505], [7.809, 5.637, 16.081], [7.184, 9.153, 23.212], [3.92, 2.556, 17.723], [8.228, 2.046, 19.46], [4.598, 7.404, 22.108], [1.819, 7.783, 19.325], [3.037, 9.342, 19.591], [8.954, 1.726, 14.416], [1.936, 9.104, 14.253], [5.711, 5.653, 21.822], [3.182, 2.155, 21.625], [0.79, 0.4, 23.638], [3.182, 5.657, 21.626], [6.989, 8.706, 17.773], [8.48, 3.905, 23.587], [2.755, 5.688, 19.573], [1.936, 5.651, 23.213], [6.039, 3.905, 23.636], [0.46, 9.152, 21.825], [4.264, 7.326, 20.047], [7.185, 5.653, 23.213], [1.935, 2.151, 23.213], [8.454, 4.072, 14.9], [7.184, 2.153, 23.213], [0.79, 3.902, 23.641], [3.231, 3.903, 23.581], [9.146, 5.323, 17.701], [0.997, 7.744, 16.609], [8.432, 2.155, 21.628], [5.541, 7.368, 18.506], [1.738, 3.871, 19.625], [3.232, 7.404, 23.584], [9.848, 7.401, 22.113], [4.599, 3.905, 22.109], [4.452, 9.082, 18.093], [9.567, 3.856, 19.92], [9.661, 7.268, 19.852], [5.515, 3.902, 18.228], [0.46, 5.652, 21.826], [4.273, 4.032, 19.929], [6.408, 3.92, 16.362], [1.862, 0.353, 19.66], [0.459, 2.152, 21.828], [5.898, 0.056, 18.05], [1.127, 5.79, 18.204], [1.526, 4.1, 16.29], [0.792, 7.401, 23.638], [1.936, 9.15, 23.212], [9.848, 3.901, 22.114], [7.054, 0.152, 19.594], [8.481, 7.404, 23.587], [8.481, 0.402, 23.585], [6.462, 2.037, 18.02], [8.392, 9.075, 19.538], [4.599, 0.405, 22.11], [0.236, 3.835, 18.118], [5.71, 9.154, 21.822], [9.442, 0.427, 20.002], [8.432, 5.656, 21.628], [3.936, 5.819, 17.886], [6.647, 5.784, 17.915], [10.476, 3.685, 13.25], [2.544, 4.612, 12.207], [8.488, 9.108, 16.48], [7.023, 3.879, 19.618], [1.797, 4.184, 13.954], [2.24, 6.14, 16.355], [5.442, 2.915, 11.535], [1.068, 6.149, 14.582], [0.225, 7.977, 14.591], [9.553, 9.769, 15.024], [7.474, 2.226, 16.061], [6.369, 6.499, 15.029], [1.299, 2.067, 17.862], [7.048, 7.358, 19.883], [4.42, 0.563, 19.816], [3.125, 0.119, 16.139], [2.498, 2.418, 14.418], [9.593, 8.91, 17.918], [1.943, 5.192, 10.5], [9.035, 2.548, 17.645], [0.321, 7.552, 18.328], [4.676, 6.799, 14.223]]}, "structure_after_r2SCAN": {"cell_angstrom": [10.5, 10.5, 29.0], "elements": "Si Si O O Si O Si O O O O O Si O O O Si O O O O Si O O Si O O O O O Si O O O O O O Si O O Si O O O Si O O O O O O Si O Si O O O Si O Si Si O Si Si Si Si Si O Si O Si O O O O Hf O Hf O O Hf O O Hf Hf Hf O Hf Hf O Hf O O O O O O O O Hf Hf O O O Hf Hf O Hf O O O O O Hf O O Hf Hf O O O Hf O O O O O Hf O O O Hf Hf O O O O Hf Hf Hf O O O O O O O Al O Zr Zr O O Zr O Zr O O O O O O O Zr O Al Zr", "tags": "11101100101010010100111100111001100011101110011100100000011110100000011022212222111112112111122221212221221222112112221111211121112221221121212111111111111111111111111", "positions_angstrom": [[9.238, 0.051, 13.604], [9.214, 7.969, 11.2], [9.98, 7.121, 10.038], [8.092, 8.083, 7.827], [0.172, 2.727, 9.154], [7.761, 0.062, 16.342], [3.524, 4.917, 7.852], [3.116, 3.634, 6.908], [1.476, 9.939, 10.259], [4.098, 6.416, 5.36], [3.881, 7.693, 15.387], [0.769, 2.7, 5.931], [10.541, 0.042, 10.795], [2.774, 8.664, 6.33], [2.64, 6.227, 7.493], [7.498, 2.262, 9.888], [5.498, 5.743, 5.993], [0.327, 4.067, 10.007], [1.29, 6.825, 5.405], [4.812, 10.078, 5.924], [4.182, 9.136, 10.57], [4.351, 7.522, 10.614], [2.871, 7.076, 10.187], [3.344, 1.028, 10.852], [6.309, 0.128, 6.119], [5.06, 5.32, 7.499], [5.034, 9.504, 14.044], [4.754, 7.082, 12.12], [3.244, 4.497, 9.357], [6.863, 2.955, 7.562], [2.055, 2.389, 6.887], [5.2, 1.575, 9.392], [9.914, 7.807, 12.626], [10.346, 6.828, 7.746], [1.585, 2.335, 8.446], [8.13, 5.674, 8.84], [10.348, 0.228, 12.431], [7.01, 3.237, 11.116], [8.115, 3.04, 12.281], [6.619, 6.899, 5.936], [9.239, 3.1, 13.414], [10.238, 1.436, 10.052], [7.711, 10.048, 13.294], [3.594, 10.123, 8.36], [2.75, 7.057, 6.099], [6.876, 4.821, 10.892], [5.573, 6.865, 9.696], [5.692, 0.447, 11.963], [6.418, 1.572, 5.359], [9.166, 7.465, 5.505], [6.265, 1.359, 14.522], [3.431, 10.082, 6.753], [10.021, 4.987, 5.994], [7.791, 7.989, 6.219], [2.642, 0.963, 6.389], [6.151, 4.342, 5.385], [6.517, 0.387, 7.704], [3.551, 9.242, 14.806], [9.321, 9.476, 10.564], [3.088, 10.166, 9.943], [4.892, 1.485, 10.99], [9.66, 3.036, 7.915], [7.005, 6.163, 10.044], [9.029, 7.041, 8.666], [10.364, 6.546, 6.135], [6.956, 3.012, 5.929], [6.589, 1.735, 8.589], [8.534, 3.008, 5.532], [9.867, 3.431, 6.34], [7.713, 7.349, 10.976], [6.147, 0.126, 13.478], [7.341, 9.453, 5.666], [6.329, 7.252, 23.319], [8.722, 9.001, 21.312], [3.522, 0.251, 23.266], [8.458, 5.44, 19.202], [6.0, 2.002, 21.508], [10.138, 0.248, 21.797], [6.329, 0.252, 23.319], [3.472, 9.003, 21.31], [2.835, 1.899, 16.009], [9.052, 7.317, 15.515], [3.744, 5.116, 14.625], [3.068, 1.929, 19.188], [8.07, 5.52, 15.817], [7.473, 9.001, 22.896], [4.187, 2.412, 17.402], [8.484, 1.893, 19.165], [4.887, 7.252, 21.792], [2.092, 7.616, 19.06], [3.304, 9.181, 19.277], [9.127, 1.606, 14.19], [2.182, 8.956, 13.98], [6.0, 5.501, 21.507], [3.471, 2.003, 21.31], [1.08, 0.248, 23.322], [3.471, 5.505, 21.31], [7.257, 8.566, 17.48], [8.77, 3.752, 23.271], [3.026, 5.528, 19.274], [2.225, 5.499, 22.897], [6.329, 3.753, 23.321], [0.75, 9.0, 21.509], [4.547, 7.173, 19.737], [7.474, 5.501, 22.897], [2.225, 1.999, 22.897], [8.761, 3.962, 14.711], [7.474, 2.001, 22.898], [1.079, 3.75, 23.325], [3.52, 3.751, 23.265], [9.427, 5.174, 17.413], [1.289, 7.629, 16.373], [8.721, 2.003, 21.313], [5.822, 7.224, 18.204], [2.021, 3.704, 19.309], [3.521, 7.252, 23.268], [10.137, 7.249, 21.797], [4.888, 3.752, 21.793], [4.726, 8.928, 17.786], [9.849, 3.704, 19.619], [9.942, 7.118, 19.556], [5.778, 3.761, 17.941], [0.749, 5.499, 21.51], [4.549, 3.879, 19.627], [6.651, 3.794, 16.077], [2.133, 0.19, 19.376], [0.749, 2.0, 21.512], [6.15, -0.081, 17.761], [1.389, 5.636, 17.923], [1.741, 3.934, 15.996], [1.081, 7.249, 23.322], [2.226, 8.998, 22.896], [10.137, 3.749, 21.798], [7.314, 0.004, 19.301], [8.77, 7.252, 23.272], [8.77, 0.25, 23.27], [6.714, 1.901, 17.753], [8.655, 8.942, 19.242], [4.889, 0.253, 21.794], [0.509, 3.665, 17.813], [6.0, 9.002, 21.506], [9.712, 0.281, 19.69], [8.721, 5.504, 21.312], [4.195, 5.66, 17.587], [6.924, 5.643, 17.632], [10.706, 3.458, 13.002], [2.547, 4.854, 12.012], [8.729, 8.981, 16.238], [7.298, 3.739, 19.322], [2.003, 4.058, 13.698], [2.48, 5.987, 16.096], [5.476, 2.888, 11.576], [1.265, 6.018, 14.369], [0.476, 7.862, 14.401], [9.805, 9.669, 14.847], [7.717, 2.109, 15.819], [6.631, 6.364, 14.757], [1.574, 1.893, 17.552], [7.321, 7.216, 19.588], [4.688, 0.416, 19.49], [3.362, -0.045, 15.867], [2.808, 2.311, 14.105], [9.867, 8.766, 17.646], [1.813, 5.402, 10.347], [9.297, 2.397, 17.361], [0.589, 7.406, 18.064], [4.9, 6.577, 13.98]]}, "run_times": ["melt and quench of 2 cells with the learned potential PET-MAD, 64 runs (167 atoms): 2,811 to 7,148 s each on 4 vCPUs (AMD EPYC, Intel Xeon).", "r²SCAN relaxation, 128 runs (167 atoms): 130 to 963 s each on 16 vCPUs (AMD EPYC, Intel Xeon).", "HSE06 single point, 4 runs (167 atoms): 444 to 1,041 s each on 16 vCPUs (AMD EPYC, Intel Xeon)."]}